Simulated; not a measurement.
{"formula": "LaS2", "space_group": "P2_1/c", "property": "vacancy", "of": {"defect": "La vacancy", "charge": 0}, "method": {"name": "r²SCAN supercell, relaxed in a fixed cell", "program": "dft", "known_error": "In 25 pure metals the vacancy's energy was 0.3 eV from the measured one on average and up to 1.1 eV off, and five vacancies other than O's in compounds with a gap were 0.2 to 1.1 eV too low; no alloy or metallic compound was checked, and of magnetic compounds only two oxides, whose O vacancies were 0.3 and 0.9 eV too high."}, "notes": ["It is in a supercell of 72 atoms that repeats every 11.6 Å.", "In the compound the chemical potential of La is at most its element's, and wherever it is lower, the vacancy costs less by as much.", "A hybrid might put the form with bonded anions lowest, since a functional without exact exchange favours holes that are spread out. HSE with 34.5% exact exchange and spin–orbit coupling puts the Te–Te pair of CdTe's Cd vacancy 0.52 eV under the tetrahedral form (Kavanagh et al., arXiv:2103.00984).", "This functional tends to spread holes that may really be localised, with a distortion and a deep level, and no starting structure was made to localise a single one.", "Only the neutral defect was calculated, though in a crystal with a gap a charged one may cost less."], "caution": "Some of these results are doubtful; see the notes after them.", "structure": {"cell": {"a": 8.215, "b": 4.15, "c": 8.227, "beta": 90.09}, "sites": [["La", "4e", 0.2232, 0.2081, 0.3695], ["S", "4e", 0.1347, 0.7351, 0.1261], ["S", "4e", 0.4973, 0.65, 0.3954]], "relaxed_in": "r²SCAN", "starting_structure": "a calculated one from the Materials Project"}, "values": {"formation_energy_with_its_atom_put_in_its_element_eV": 8.67, "the_same_with_no_atom_moved_eV": 9.12, "element_as": "double hcp La (space group P6_3/mmc)", "change_of_net_moment_muB": null}, "ground_state": {"method": "r²SCAN", "program": "dft", "energy_above_hull_meV_per_atom": 0, "magnetic_order": "none"}, "notes_on_the_results": {"notes": ["In the unrelaxed cell, electrons or holes crowd the bands, for which our own rough estimate has taken 0.85 eV off. Without such corrections, relaxing gains 1.10 eV.", "Relaxing moves the nearest atoms: 9 S by between 0.27 Å inwards and 0.28 Å outwards. The only distance that shortens by 0.4 Å or more, to under 3.6 Å, is S–S, from 3.38 to 2.74 Å.", "It has no moment in this cell, where both spins share an odd number of electrons equally, though a lone vacancy would have at least one unpaired. The crystal's gap in r²SCAN is 0.94 eV, and the vacancy leaves 3.0 holes in the valence band or near it. Electrons or holes crowd the band of so small a cell, and an estimate of that, 0.20 eV, has been taken off the energy. Even so, the vacancy's energy can lie 0.5 eV from a lone one's.", "A learned potential (PET-OMat) gave DFT its first guess. It also pushed the atoms around this vacancy to look for other minima, and the lowest that it reached in that way led DFT to a higher form. From the undistorted crystal, DFT reached the same energy. Four further starting structures for DFT had a new bond between two of the vacancy's anions. Those gave no clearly lower form. Also relaxed: the same site from a pushed guess, 0.09 eV higher (its largest move is S's 1.89 Å and its shortest new contact is S–S at 2.12 Å); the same site from a starting structure with bonded anions, 0.25 eV higher (its largest move is S's 1.08 Å and its shortest new contact is S–S at 2.09 Å).", "The remaining notes are on the crystal's structure and ground state.", "At its size, the gap in r²SCAN is typically 20 to 40% too narrow, by our tests, and can be under half the real one."]}, "run_times": {"this_property": ["The learned potential PET-OMat, relaxations of a supercell with a vacancy (71 atoms, 1 defect position): 39 s on 16 vCPUs (AMD EPYC).", "r²SCAN relaxation in a fixed cell, 8 runs (8 k-points): from 58 s (72 atoms, 5 steps) to 2.4 min (71 atoms, 10 steps) on 16 vCPUs (AMD EPYC), summing to 14 min.", "r²SCAN single point, 19 runs: from 8 s (12 atoms, 216 k-points) to 3.2 min (71 atoms, 8 k-points, spin-polarised) on 16 vCPUs (AMD EPYC), summing to 30 min.", "r²SCAN single point (12 atoms, 48 k-points): 9 s on 4 vCPUs (AMD EPYC).", "Together these used 12 vCPU-hours.", "Its runs, timed or not, include those on the perfect crystal, but not any shared ones behind its element's energy."]}}